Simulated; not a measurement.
{"formula": "Li3Cd2RhO6", "space_group": "C2/m", "property": "relaxed structure and formation energy", "method": {"name": "r²SCAN", "program": "dft", "known_error": "On oxides and halides in our tests, it missed measured formation enthalpies by 0.07 eV per atom and volumes by 1% on average. Its competing phases and elements may have used any of our builds. Put on one zero, their energies agreed within 0.13 meV per atom in nine of ten, but about one magnetic run in fifty ended in another state."}, "notes": ["A learned potential took the relaxation's first steps, and DFT finished it. No distortion of lower symmetry was looked for, except any that an order of spins or orbitals brings, so the crystal may be unstable against one.", "The hull is built from a list of measured and predicted phases of these elements, in the same method. Most of those were relaxed by a learned potential and then loosely by DFT, which in a few left the potential's cell as it was.", "In our tests the cohesive energies of 22 transition metals missed by 0.4 eV per atom on average, and a compound carries its elements' errors in proportion.", "A label such as Li1 counts that element's sites, in the structure's order.", "The formation energy is relative to bcc Li, hcp Cd, fcc Rh and O₂ molecules.", "Our list of phases has no other structure of this formula, so none was compared.", "Without a U, r²SCAN can turn an insulating oxide or halide with moments into a metal.", "The calculation leaves out spin–orbit coupling, which is strong on Rh, and can change or remove the moments, and with them the order and any gap.", "r²SCAN can give a metal moments that are too large, or that the real one lacks, and can choose the wrong order."], "caution": "Some of these results are doubtful; see the notes after them.", "structure": {"cell": {"a": 5.453, "b": 9.84, "c": 5.123, "beta": 109.02}, "sites": [["Li", "2a", 0, 0, 0], ["Li", "4g", 0, 0.3689, 0], ["Cd", "4h", 0, 0.1712, 0.5], ["Rh", "2d", 0, 0.5, 0.5], ["O", "4i", 0.273, 0, 0.7326], ["O", "8j", 0.2159, 0.359, 0.7417]], "relaxed_in": "r²SCAN", "before_relaxation": {"source": "a calculated one from the Alexandria database", "space_group": "C2/m", "cell": {"a": 5.539, "b": 10.006, "c": 5.201, "beta": 108.71}, "sites": [["Li", "2a", 0, 0, 0], ["Li", "4g", 0, 0.3684, 0], ["Cd", "4h", 0, 0.1712, 0.5], ["Rh", "2d", 0, 0.5, 0.5], ["O", "4i", 0.2721, 0, 0.7329], ["O", "8j", 0.2153, 0.3588, 0.7415]]}}, "values": {"formation_energy_eV_per_atom": -1.42, "energy_above_hull_meV_per_atom": 74, "cohesive_energy_eV_per_atom": 3.87, "band_gap_eV": 0.0, "states_at_fermi_level_per_eV_per_atom": 0.21, "unenhanced_sommerfeld_coefficient_mJ_per_K2_per_mol_of_atoms": 0.49, "density_g_per_cm3": 5.68, "volume_Å3_per_atom": 10.83, "magnetic_order": "antiferromagnetic", "kind_of_order_is_decided_in_this_method": false, "net_moment_μB_per_formula_unit": 0.0, "dimensions_of_bonding": 3, "is_polar": false, "nearest_neighbours_Å": {"Rh–O": 1.97, "Li–O": 1.99, "Cd–O": 2.3}, "neighbours": {"Li1": "6 O (4 at 2.18 and 2 at 2.33 Å) [LiO₆ octahedron, angles 79 to 101°]", "Li2": "6 O (2 at 1.99, 2 at 2.04 and 2 at 2.80 Å) and 1 Li at 2.58 Å [LiO₆ octahedron, uneven bonds, angles 74 to 99°]", "Cd": "6 O (2 at 2.30, 2 at 2.31 and 2 at 2.32 Å) [CdO₆ octahedron, angles 74 to 100°]", "Rh": "6 O (4 at 1.97 and 2 at 1.98 Å) [RhO₆ octahedron]", "O1": "1 Rh at 1.98 Å, 3 Li (2 at 1.99 and 1 at 2.33 Å) and 2 Cd at 2.31 Å", "O2": "1 Rh at 1.97 Å, 3 Li (1 at 2.04, 1 at 2.18 and 1 at 2.80 Å) and 2 Cd at 2.30 and 2.32 Å"}, "shortest_distances_of_other_pairs_Å": {"Li–Rh": 2.87, "Li–Cd": 3.07, "Cd–Cd": 3.14, "Cd–Rh": 3.2}, "lowest_mixture_of_other_formulas": [{"formula": "Li3RhO4", "space_group": "C2/m", "share_of_atoms": 0.667, "formation_energy_eV_per_atom": -1.613, "structure_is_from": "OQMD"}, {"formula": "CdO", "space_group": "Fm-3m", "share_of_atoms": 0.333, "formation_energy_eV_per_atom": -1.257, "structure_is_from": "the Materials Project"}], "energy_above_that_mixture_meV_per_atom": 74}, "notes_on_the_results": {"notes": ["The states at the Fermi level are averaged over about 0.1 eV. Its bands overlap so little that this average may be what gives it most of them, so they and the Sommerfeld coefficient are only rough.", "Through its 6 O, each Li shares edges with 6 Li, 4 Cd and 2 Rh, and corners with 4 Cd and 2 Rh. Through its 6 O, Cd shares edges with 6 Li, 3 Cd and 3 Rh, and corners with 6 Li. Through its 6 O, Rh shares edges with 6 Li and 6 Cd, and corners with 6 Li.", "The magnetic order is undecided, since the lowest states are too close to rank with confidence.", "It has no gap, as the valence and conduction bands overlap, by at least 0.10 eV."]}, "run_times": {"relaxation_and_ground_state": ["The learned potential PET-MAD, first guess at the structure, which DFT may not use (12 atoms): 13 s on 4 vCPUs (AMD EPYC).", "r²SCAN single point, 5 runs (12 atoms): from 18 s (135 k-points, light settings) to 33 s (160 k-points, spin-polarised, light settings) on 4 vCPUs (Intel Xeon), summing to 2.2 min.", "r²SCAN single point, 10 runs (spin-polarised): from 9 s (12 atoms, 192 k-points, light settings) to 93 s (48 atoms, 48 k-points, light settings) on 16 vCPUs (Intel Xeon), summing to 4.6 min.", "r²SCAN relaxation (12 atoms, 288 k-points, spin-polarised, 7 steps): 25 s on 16 vCPUs (Intel Xeon).", "r²SCAN single point with band energies, 3 runs (24 atoms, 405 k-points, spin-polarised): from 47 s (bands at 26 k-points) to 3.1 min (bands at 284 k-points) on 16 vCPUs (Intel Xeon), summing to 4.8 min.", "Together these used 2.8 vCPU-hours."]}}